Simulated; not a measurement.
{"formula": "VNi2Ir2", "space_group": "C2/m", "property": "plasma frequency and Fermi velocity", "method": {"name": "r²SCAN", "program": "The DFT code and BoltzTraP2 26.3.1", "known_error": "In our tests on 28 metals, its plasma frequencies missed the measured ones by 13% in the median and were mostly too high, most of all in the magnets Fe and FeSn, at 1.7 and 2.6 times the measured."}, "notes": ["BoltzTraP2 interpolated the bands from 6689 irreducible k-points. The sums over the Fermi surface are at 300 K, without spin–orbit coupling. The plasma frequency is Drude's, unscreened. All electrons are taken to have one mean free path λ, which isn't calculated. Correlations that make electrons heavier are left out.", "These are the figures of the magnetic order that is given, and can change much with that order."], "caution": "The crystal's structure or ground state is in some doubt; see the notes after the results.", "structure": {"cell": {"a": 8.147, "b": 3.688, "c": 5.74, "beta": 133.55}, "sites": [["V", "2a", 0, 0, 0], ["Ni", "4i", 0.1982, 0, 0.591], ["Ir", "4i", 0.4047, 0, 0.2046]], "relaxed_in": "r²SCAN", "starting_structure": "a calculated one from the Alexandria database"}, "values": {"plasma_frequency_eV": 4.3, "rms_fermi_velocity_1e5_m_per_s": 2.59, "resistivity_times_mean_free_path_1e-16_ohm_m2": 7.97, "lowest_plasma_frequency_eV": 4.03, "highest_plasma_frequency_eV": 4.63, "resistivity_times_mean_free_path_along_best_axis_1e-16_ohm_m2": 7.44, "resistivity_times_mean_free_path_along_worst_axis_1e-16_ohm_m2": 8.92, "spin_polarisation_of_current_percent": 3}, "ground_state": {"method": "r²SCAN", "program": "dft", "energy_above_hull_meV_per_atom": 98, "magnetic_order": "ferromagnetic", "kind_of_order_is_decided_in_this_method": false}, "notes_on_the_results": {"notes": ["The plasma frequency is 4.63 eV at 20° from [101], 4.21 along b and 4.03 at 7° from [10−1], with a root mean square of 4.30.", "The resistivity times λ is 7.44 × 10⁻¹⁶ Ω m² along b, 7.71 at 19° from the normal to the bc plane and 8.92 at 19° from c, with a harmonic mean of 7.97.", "The mean plasma frequency is 3.09 eV for the majority spin and 2.98 eV for the minority spin, which add in squares. In these sums the two spins have 0.73 and 0.59 states per eV and atom, with root-mean-square velocities of 2.51 and 2.69 × 10⁵ m/s. With one relaxation time, the current's spin polarisation is 3%, in favour of the majority spin.", "The remaining notes are on the crystal's structure and ground state.", "The magnetic order is undecided, since the lowest states are too close to rank with confidence. DFT often gives a metal weak moments that the real one lacks, so this one's may not be real.", "Spin–orbit coupling takes the ground state's largest spin moment from 0.33 to 0.19 μB."]}, "run_times": {"this_property": ["r²SCAN single point with band energies, 16 runs (5 atoms, 1,440 k-points, spin-polarised): from 12 s (bands at 836 k-points) to 43 s (bands at 824 k-points) on 16 vCPUs, summing to 6.6 min.", "BoltzTraP2, band interpolation and Boltzmann transport, 3 runs (5 atoms, 12 bands): from 9 s (328 irreducible k-points) to 33 s (2,471 irreducible k-points) on 4 vCPUs (Intel Xeon), summing to 58 s.", "BoltzTraP2, band interpolation and Boltzmann transport (5 atoms, 12 bands, 6,689 irreducible k-points): 1.7 min on 32 vCPUs (AMD EPYC).", "Together these used 2.7 vCPU-hours."]}}